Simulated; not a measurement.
{"material": "amorphous As₃₇Te₆₃", "family": "selector and phase-change alloys", "design": {"base": "Te", "second": "As", "second_percent": 37, "third": null, "third_percent": 0, "fourth": null, "fourth_percent": 0}, "nominal_atomic_percent": {"As": 37.0, "Te": 63.0}, "method": "One cell of this glass, which learned potentials quenched from the melt and DFT then relaxed. One cell's values scatter about the glass's. The melts were cooled under a load, which was chosen to bring six trial glasses near their measured densities. So fast a quench leaves more disorder than a real glass has, and the composition may really crystallise or unmix. VASP then calculated the cells in r²SCAN+rVV10 at one k-point, without spin. A cell counts as relaxed if no force is over 0.15 eV/Å. A learned potential proposes how the ions follow a strain or a field, and directions in which it slides are pinned. That can leave one cell's modulus a fifth too high. The moduli are Voigt's averages, an upper bound. Neighbours are counted within 0.4 Å of the sum of their covalent radii but not across four-membered rings, and their means are over the atoms. The mean bond length averages each kind of bond's median. The formation energy is from the elements' crystals and molecules, whose runs had their own cutoff and k-meshes, with no correction. The electrons' responses are plain r²SCAN's. The spectrum is of independent electrons on a finer mesh, with the empty bands raised by HSE06's shift. Tauc's line is fitted where α is 100,000 to 400,000 per cm. The index is at 1550 nm, from that spectrum alone. The index leaves out the defects' absorption, below the Tauc gap or under 0.25 eV in r²SCAN. A nearly gapless cell's index can be a fifth from the others'.", "check_against_measurements": {"summary": "Against measurements on chalcogenide films and glasses, this method's mean error, and its root-mean-square error in a change, were: density 3% low and 4% (32 cases, and 1 with no value); Young's modulus 14% low and 20% (32 cases); index 7% high and 11% (18 cases); dielectric constant κ 4% high and 24% (8 cases, and 2 with no value); Tauc gap 22% low and 29% (27 cases). Over amorphous materials of all sorts, they were 1% high and 2% for 50 bond lengths, and 1% high and 13% for 53 coordination numbers. Between like materials the Tauc gap did no better than predicting no change. There were too few cases to judge dielectric constant κ. No formation energy or thermal conductivity was compared.", "properties": {"density": {"bar": "met", "least_change_taken_as_resolved": "10%"}, "Young's modulus": {"bar": "missed, with an error in a change of 20%, against a bar of 13% and 44% for predicting no change", "least_change_taken_as_resolved": "22%"}, "refractive index": {"bar": "missed, with an error in a change of 11%, against a bar of 3.5% and 22% for predicting no change", "least_change_taken_as_resolved": "13%"}, "mean bond length": {"bar": "missed, with an error in a change of 2.7% among films, against a bar of 2% and 22% for predicting no change", "least_change_taken_as_resolved": "4%"}, "mean coordination number": {"bar": "missed, with an error in a change of 13% (15% among films), against a bar of 10% and 69% for predicting no change", "least_change_taken_as_resolved": "17%"}}, "failed": {"Tauc gap, between like materials": "an error in a change of 29%, against a bar of 9% and 24% for predicting no change"}}, "atoms_in_the_cell": {"As": 38, "Te": 64}, "density_g_per_cm3": 5.373, "youngs_modulus_gpa": 19.315, "mean_coordination": 2.451, "mean_bond_length_angstrom": 2.67, "formation_energy_ev_per_atom": 0.123, "refractive_index": 4.494, "tauc_gap_ev": 0.666, "bulk_modulus_gpa": 15.039, "shear_modulus_gpa": 7.51, "hse06_gap_between_levels_at_gamma_ev": 0.51, "failures": ["It gave no response to a field. Its ε∞ was very uneven or far too large, as a level in the gap can make it, and is left out."], "structure_from_the_learned_potential": {"cubic_cell_side_angstrom": 14.807, "positions_angstrom": {"As": [[11.1, 6.514, 0.437], [3.958, 3.486, 10.538], [14.067, 13.912, 8.801], [0.366, 7.546, 5.796], [3.207, 10.379, 5.967], [6.618, 8.972, 5.795], [14.294, 8.087, 0.035], [5.313, 5.554, 1.081], [8.206, 9.579, 13.857], [3.446, 1.636, 4.408], [9.167, 6.214, 7.046], [4.246, 13.155, 12.622], [4.979, 9.766, 11.426], [13.436, 5.747, 14.737], [12.064, 8.813, 0.834], [9.583, 6.447, 9.469], [7.473, 2.701, 11.22], [5.281, 0.263, 3.384], [6.208, 11.774, 12.225], [2.457, 4.248, 8.673], [2.707, 14.226, 6.615], [6.023, 3.085, 9.202], [11.68, 13.366, 2.007], [11.132, 5.768, 2.805], [13.897, 1.57, 0.856], [2.638, 7.054, 4.96], [11.223, 12.221, 9.586], [1.14, 11.286, 11.216], [0.38, 14.234, 0.761], [10.09, 4.724, 12.561], [7.823, 13.475, 2.196], [10.389, 1.448, 3.535], [8.152, 7.861, 0.828], [12.089, 6.799, 9.023], [3.429, 1.062, 10.584], [4.647, 2.494, 6.444], [3.564, 9.18, 13.423], [5.317, 0.518, 12.151]], "Te": [[2.778, 10.042, 2.42], [9.863, 0.397, 8.063], [14.286, 5.154, 2.406], [6.317, 11.195, 14.765], [13.149, 4.433, 8.351], [9.452, 3.594, 7.158], [10.922, 2.893, 14.237], [9.032, 9.532, 6.755], [14.312, 13.336, 11.433], [5.651, 8.059, 1.613], [1.171, 3.164, 1.27], [12.294, 9.866, 9.264], [11.127, 9.071, 12.266], [12.182, 1.398, 5.49], [1.647, 11.91, 7.382], [1.737, 5.345, 13.634], [12.713, 12.994, 6.107], [8.229, 0.604, 0.528], [8.75, 6.522, 3.68], [1.841, 11.134, 13.772], [7.464, 0.13, 10.674], [12.668, 7.919, 3.269], [6.417, 2.279, 1.919], [8.399, 8.842, 9.453], [3.806, 1.633, 14.728], [12.153, 0.766, 9.636], [0.343, 4.341, 10.294], [2.087, 7.58, 11.896], [0.968, 0.955, 8.014], [4.519, 4.891, 13.48], [3.349, 12.435, 10.245], [11.904, 11.458, 3.841], [13.356, 2.088, 13.087], [9.668, 12.104, 0.881], [6.851, 7.996, 12.251], [3.932, 14.008, 1.29], [14.05, 8.739, 12.299], [4.964, 14.374, 8.062], [0.036, 10.713, 3.15], [9.168, 9.227, 2.874], [0.228, 13.771, 3.398], [10.349, 11.822, 11.999], [9.038, 12.44, 8.045], [6.723, 0.84, 6.18], [5.529, 4.887, 5.615], [8.506, 3.156, 4.542], [0.915, 8.114, 8.306], [7.477, 4.667, 14.783], [13.258, 10.271, 6.679], [4.041, 3.935, 3.197], [5.18, 10.017, 7.699], [1.847, 0.895, 12.773], [9.219, 14.06, 4.377], [2.135, 7.353, 2.349], [12.25, 6.033, 11.934], [3.38, 6.776, 8.469], [1.105, 5.027, 5.574], [14.503, 1.777, 4.077], [6.636, 10.917, 3.919], [6.312, 5.582, 8.518], [4.24, 12.373, 4.538], [13.179, 12.746, 14.76], [9.904, 3.23, 10.371], [11.682, 6.715, 6.339]]}}, "structure_relaxed_by_dft": {"cubic_cell_side_angstrom": 15.042, "positions_angstrom": {"As": [[11.494, 6.581, 0.369], [4.136, 3.708, 10.346], [14.116, 13.939, 9.254], [0.56, 7.875, 5.809], [3.305, 10.7, 6.134], [6.427, 9.068, 5.835], [14.67, 8.182, 0.088], [5.318, 5.608, 0.524], [8.046, 9.819, 14.186], [3.571, 1.962, 4.186], [9.509, 6.162, 6.953], [4.286, 13.721, 12.931], [4.971, 10.34, 11.738], [13.848, 5.807, 14.927], [12.461, 8.866, 0.944], [9.775, 6.364, 9.448], [7.534, 2.88, 11.129], [5.233, 0.37, 3.38], [6.28, 12.266, 12.706], [2.511, 4.589, 8.569], [2.523, 14.62, 6.685], [6.184, 3.254, 9.013], [11.7, 13.226, 2.317], [11.486, 5.687, 2.706], [13.704, 1.353, 1.166], [2.839, 7.204, 5.063], [11.452, 12.137, 10.064], [1.249, 11.712, 11.629], [0.035, 14.301, 0.866], [10.177, 4.866, 12.664], [7.825, 13.607, 2.461], [10.539, 1.002, 3.751], [8.234, 7.94, 0.759], [12.303, 6.623, 9.245], [3.378, 1.349, 10.831], [4.745, 2.9, 6.206], [3.7, 9.652, 13.794], [5.361, 0.842, 12.253]], "Te": [[2.968, 10.207, 2.438], [10.06, 0.018, 8.221], [14.753, 5.118, 2.28], [6.195, 11.411, 0.143], [13.44, 4.319, 8.353], [10.454, 3.613, 6.941], [10.931, 3.223, 14.591], [8.969, 9.274, 6.589], [14.567, 13.67, 11.882], [5.819, 7.852, 1.795], [0.881, 2.761, 1.284], [12.416, 9.669, 9.819], [11.337, 9.18, 12.794], [12.403, 0.831, 5.707], [1.664, 12.241, 7.449], [2.156, 5.609, 13.215], [12.512, 12.761, 6.355], [8.577, 0.548, 0.907], [9.155, 6.445, 3.633], [1.934, 11.557, 14.182], [7.426, 0.291, 10.678], [13.02, 7.753, 3.323], [6.718, 2.351, 2.099], [8.716, 8.85, 9.302], [4.195, 2.091, 14.924], [12.07, 0.501, 10.037], [0.443, 4.567, 10.239], [2.214, 8.166, 12.097], [0.591, 0.785, 8.146], [4.762, 4.927, 12.684], [3.344, 13.008, 10.577], [12.152, 11.24, 4.036], [13.098, 1.822, 13.532], [9.613, 12.129, 1.138], [6.627, 8.389, 12.474], [3.808, 14.703, 1.244], [14.289, 8.983, 12.638], [4.779, 15.033, 8.091], [0.294, 10.835, 3.215], [9.318, 9.172, 2.807], [0.262, 13.721, 3.477], [10.655, 11.904, 12.518], [9.097, 12.496, 8.946], [6.66, 1.071, 6.238], [5.718, 5.14, 5.18], [8.962, 3.027, 4.626], [1.112, 8.459, 8.33], [7.543, 4.404, 0.097], [12.95, 9.877, 7.056], [4.186, 4.237, 2.72], [5.325, 10.323, 7.828], [2.054, 1.832, 13.112], [9.214, 13.976, 4.688], [2.318, 7.519, 2.418], [12.404, 6.089, 12.034], [3.519, 7.083, 8.46], [1.137, 5.301, 5.719], [14.498, 1.673, 4.114], [6.653, 11.032, 3.988], [6.657, 5.653, 8.047], [4.411, 12.65, 4.704], [13.158, 12.642, 0.233], [10.067, 3.255, 10.564], [12.065, 7.025, 6.462]]}}, "run_times": ["melt and quench on a learned NEP in LAMMPS, and an anneal on PET-MAD-S 1.6, 6 runs (98 to 102 atoms): 731 to 1,128 s each on 4 vCPUs (AMD EPYC, Intel Xeon).", "r²SCAN+rVV10 relaxation in VASP, 6 runs (98 to 102 atoms): 862 to 3,211 s each on 16 vCPUs (AMD EPYC, Intel Xeon).", "r²SCAN response to a field in VASP, 2 runs (98 to 102 atoms): 2,784 to 3,278 s each on 16 vCPUs (AMD EPYC, Intel Xeon).", "r²SCAN+rVV10 force constants in VASP, 2 runs (98 to 102 atoms): 798 to 1,027 s each on 16 vCPUs (AMD EPYC).", "r²SCAN+rVV10 elastic constants in VASP, 6 runs (98 to 102 atoms): 836 to 1,924 s each on 16 vCPUs (AMD EPYC, Intel Xeon).", "HSE06 levels in VASP, 4 runs (98 to 102 atoms): 221 to 502 s each on 16 vCPUs (AMD EPYC).", "r²SCAN optical spectrum in VASP, 4 runs (98 to 102 atoms): 489 to 907 s each on 16 vCPUs (AMD EPYC, Intel Xeon).", "r²SCAN response to a field in VASP, with no result, 2 runs: 191 to 6,419 s each on 16 vCPUs (AMD EPYC)."]}